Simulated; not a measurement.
{"formula": "YAg2GaS4", "space_group": "P1", "property": "refractive index and optical absorption", "method": {"name": "r²SCAN by independent particles, moved to HSE06's gap, without excitons, local fields, phonons or spin–orbit coupling", "program": "dft", "known_error": "In our tests on 54 crystals with direct gaps over 1.2 eV, it missed the refractive index measured below the gap by 3% on average, while Abbe numbers were about a quarter too high, and absorption near the edge was often only half the measured."}, "notes": ["The onsets share the error of HSE06's gap. In our tests on 80 compounds of Cu or Ag, HSE06 missed the measured gap by 0.35 eV on average, and was usually too narrow.", "The remaining notes are on the crystal's structure and ground state.", "r²SCAN puts Cu's and Ag's filled d levels too high, so such a compound's gap is typically 0.6 to 1.1 eV too narrow, and can close."], "caution": "Some of these results are doubtful; see the notes after them.", "structure": {"cell": {"a": 7.535, "b": 7.786, "c": 7.801, "alpha": 103.25, "beta": 109.99, "gamma": 112.96}, "sites": [["Ag", "1a", 0, 0, 0], ["Ag", "1a", 0.2212, 0.9388, 0.4368], ["Ag", "1a", 0.4782, 0.1818, 0.1636], ["Ag", "1a", 0.7244, 0.4127, 0.9578], ["Y", "1a", 0.3793, 0.5927, 0.9736], ["Y", "1a", 0.8565, 0.0787, 0.4417], ["Ga", "1a", 0.4332, 0.5495, 0.5205], ["Ga", "1a", 0.9695, 0.5799, 0.5732], ["S", "1a", 0.2873, 0.372, 0.1832], ["S", "1a", 0.3479, 0.3088, 0.6533], ["S", "1a", 0.3521, 0.7784, 0.6914], ["S", "1a", 0.4241, 0.8868, 0.2559], ["S", "1a", 0.812, 0.7776, 0.6268], ["S", "1a", 0.8255, 0.7899, 0.1558], ["S", "1a", 0.8793, 0.3556, 0.2738], ["S", "1a", 0.929, 0.3911, 0.7578]], "relaxed_in": "r²SCAN", "starting_structure": "a calculated one from the Alexandria database"}, "values": {"refractive_index_at_long_wavelengths": 2.48, "electronic_permittivity": 6.17, "refractive_index_at_589_nm": 2.67, "refractive_index_at_589_nm_by_polarisation": {"at 35° from c": 2.61, "at 26° from a": 2.68, "at 52° from b": 2.73}, "birefringence_at_long_wavelengths": 0.081, "birefringence_at_589_nm": 0.126, "abbe_number": null, "onset_of_direct_absorption_at_1_per_μm_eV": 2.33, "onset_above_band_gap_eV": 0.57, "onset_of_direct_absorption_at_10_per_μm_eV": 3.31, "direct_absorption_at_589_nm_per_μm": 0.5, "efficiency_of_an_ideal_solar_cell_0.5_μm_thick_by_direct_absorption_percent": 16.0}, "ground_state": {"method": "r²SCAN", "program": "dft", "energy_above_hull_meV_per_atom": 92, "magnetic_order": "none"}, "notes_on_the_results": {"notes": ["Every transition is moved up by 0.61 eV, which makes the least direct gap 1.76 eV, as in HSE06. That is also its band gap.", "The transition across r²SCAN's least direct gap, at Γ, is weak: its Kane energy 2|p|²/m is 0.32 eV, as a mean over polarisations. The first transition at that point whose mean Kane energy is 1 eV or more lies 1.79 eV higher.", "Direct absorption that is under 1 per μm, but can still matter in a thick piece, begins at the least direct gap of 1.76 eV.", "Some polarisation reaches 1 per μm at 1.86 eV, and at 2.59 eV all of them do, a spread of 0.73 eV. The first polarisation lies at 47° from c and the last at 35° from a, 31° apart. In between, the strongest absorption falls back to 1.0 per μm, at 2.23 eV.", "Up to 9 eV, the mean ε₂, smoothed by 0.1 eV, has a peak of 7.5 at 6.1 eV.", "Light of 589 nm lies above the direct gap, so the index there is the real part of a complex one, which we haven't tested and which can change fast with the wavelength. The mean index rises by 0.1479 from 656 to 486 nm, for an Abbe number of 11.3, which doesn't count, since the crystal absorbs at or near those wavelengths.", "Sunlight (AM1.5G) offers 20.8 mA/cm² above the band gap of 1.76 eV, of which a film 500 nm thick on a mirror, with no reflection at its front, absorbs 12.0. With only the radiative loss of a perfect absorber with that gap, a film's efficiency would be 16.0%."]}, "run_times": {"this_property": ["HSE06 single point with band energies (16 atoms, 48 k-points, bands at 3 k-points): 47 s on 32 vCPUs (Intel Xeon).", "r²SCAN single point with independent-particle optics (16 atoms, 4×4×4 k-mesh, 164 bands, k·p interpolation between the k-points): 45 s on 16 vCPUs (AMD EPYC).", "r²SCAN single point with independent-particle optics (16 atoms, 4×4×4 k-mesh, 1 k-point for the optics, 34 empty bands): 28 s on 16 vCPUs (AMD EPYC).", "Together these used 45 vCPU-minutes."]}}